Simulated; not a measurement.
{"formula": "Co2TiSn", "space_group": "P6_3/mmc", "property": "Bader charges", "method": {"name": "r²SCAN, with Bader's analysis of the density", "program": "our DFT code", "known_error": "In our tests on over 100 crystals, our DFT code's and VASP's mean charges of an element differed by 0.01 e in the median, and by about 0.3 e at most, in perchlorates, where our DFT code's match a calculation with all the electrons."}, "notes": ["A Bader charge is not an oxidation state: in a salt it's usually smaller, and in an alloy it also counts how the atoms share the space.", "Our own script averages the atoms' charges, and gives any maximum of the density on a bond between two like atoms of a non-metal or metalloid to those atoms.", "Electrons between the atoms, as in an electride, count as an atom's unless the density has a maximum there.", "The values leave out spin–orbit coupling.", "The remaining notes are on the crystal's structure and ground state.", "r²SCAN puts the magnetic metals Cr, Fe and Co too low in energy beside many of their compounds, so one that has been made can seem unstable, most of all where that element is among its competing phases.", "r²SCAN can give a metal moments that are too large, or that the real one lacks, and can choose the wrong order."], "structure": {"cell": {"a": 4.224, "c": 7.495}, "sites": [["Co", "4f", "1/3", "2/3", 0.5991], ["Ti", "2a", 0, 0, 0], ["Sn", "2c", "1/3", "2/3", 0.25]], "relaxed_in": "r²SCAN", "starting_structure": "a calculated one from the Open Quantum Materials Database"}, "values": {"mean_charges_e": {"Co": -0.63, "Ti": 1.34, "Sn": -0.07}, "mean_basin_volumes_Å3": {"Co": 14.0, "Ti": 10.6, "Sn": 19.3}}, "ground_state": {"method": "r²SCAN", "program": "our DFT code", "energy_above_hull_meV_per_atom": 128, "magnetic_order": "ferromagnetic"}, "notes_on_the_results": {"notes": ["The remaining notes are on the crystal's structure and ground state.", "The crystal lies 128 meV per atom above another structure of this formula, a measured one (COD 1525529) in space group Fm-3m."]}, "run_times": {"this_property": ["Our DFT code, r²SCAN single point with Bader charges (8 atoms, 1,008 k-points, spin-polarised): 43 s on 4 vCPUs (AMD EPYC)."]}}